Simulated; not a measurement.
{"formula": "Zr4RuCu", "space_group": "Cmmm", "property": "electric field gradients and quadrupole couplings", "method": {"name": "r²SCAN", "program": "dft", "known_error": "In our tests on 74 crystals, 83 quadrupole couplings of various elements lay typically 10% from the measured ones, and within 25% four times in five, though small ones can be far off."}, "notes": ["The gradients are for atoms at rest. Vzz is the tensor's principal value of largest size. A coupling is the size of eQVzz/h, for the isotope's tabulated quadrupole moment Q (Stone, IAEA, INDC(NDS)-0833, 2021). A site's number counts its element's sites in the structure's order."], "caution": "Some of these results are doubtful; see the notes after them.", "values": {"sites": {"Zr1": {"Vzz_1e21_V_per_m2": -2.29, "asymmetry": 0.85, "isotope": "91Zr", "quadrupole_coupling_size_MHz": 9.75, "highest_NQR_line_MHz": 2.65}, "Zr2": {"Vzz_1e21_V_per_m2": -1.44, "asymmetry": 0.08, "isotope": "91Zr", "quadrupole_coupling_size_MHz": 6.13, "highest_NQR_line_MHz": 1.84}, "Ru": {"Vzz_1e21_V_per_m2": -3.2, "asymmetry": 0.13, "isotope": "101Ru", "quadrupole_coupling_size_MHz": 35.6, "highest_NQR_line_MHz": 10.7}, "Cu": {"Vzz_1e21_V_per_m2": -2.66, "asymmetry": 0.11, "Vzz_axis": "along b", "isotope": "63Cu", "quadrupole_coupling_size_MHz": 14.2, "highest_NQR_line_MHz": 7.1}}}, "structure": {"cell": {"a": 4.634, "b": 10.764, "c": 4.612}, "sites": [["Zr", "4i", 0, 0.3469, 0], ["Zr", "4j", 0, 0.1517, 0.5], ["Ru", "2a", 0, 0, 0], ["Cu", "2c", 0.5, 0, 0.5]], "relaxed_in": "r²SCAN", "starting_structure": "a calculated one from the Open Quantum Materials Database"}, "ground_state": {"method": "r²SCAN", "program": "dft", "energy_above_hull_meV_per_atom": 23, "magnetic_order": "none"}, "notes_on_the_results": {"notes": ["By Löwdin's projections, Cu's d orbitals hold 9.67 electrons, and dxy + dx²−y² − (dxz + dyz)/2 − dz² is −0.02, with z along the axis of Vzz. These counts move charge from anions to cations, so they compare only between sites with like neighbours, and to about 0.03 electron. A positive imbalance makes Vzz more positive, but uneven p orbitals, which aren't counted, often outweigh it.", "At Zr1, Zr2 and Ru, a coarser mesh of k-points may change the gradient by up to a quarter, or by 0.04 × 10²¹ V/m² where it is small.", "Where the asymmetry is near 1, Vzz's sign and axis say little."]}, "run_times": {"this_property": ["r²SCAN single point with electric field gradients (6 atoms, 3,456 k-points): 21 s on 16 vCPUs (AMD EPYC).", "r²SCAN single point with electric field gradients (6 atoms, 1,600 k-points): 29 s on 4 vCPUs (AMD EPYC).", "r²SCAN single point (6 atoms, 864 k-points): 24 s on 4 vCPUs (AMD EPYC).", "Together these used 9.1 vCPU-minutes."]}}